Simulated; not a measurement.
{"formula": "YNiAs2", "space_group": "P4/nmm", "property": "electric field gradients and quadrupole couplings", "method": {"name": "r²SCAN", "program": "our DFT code", "known_error": "In our tests on 74 crystals, 83 quadrupole couplings of various elements lay typically 10% from the measured ones, and within 25% four times in five, though small ones can be far off."}, "notes": ["The gradients are for atoms at rest. Vzz is the tensor's principal value of largest size. A coupling is the size of eQVzz/h, for the isotope's tabulated quadrupole moment Q (Stone, IAEA, INDC(NDS)-0833, 2021). A site's number counts its element's sites in the structure's order.", "The gradient at Ni is less sure than the known error says. In our repeats of gradients over 0.3 × 10²¹ V/m² that passed our other checks, our DFT code's and VASP's sizes differed by over a quarter at 17 of 48 sites of Ni and 12 of 44 of Ir, against 4% of all others."], "caution": "Some of these results are doubtful; see the notes after them.", "values": {"sites": {"Y": {"Vzz_1e21_V_per_m2": -1.88, "asymmetry": 0.0}, "Ni": {"Vzz_1e21_V_per_m2": 2.55, "asymmetry": 0.0, "isotope": "61Ni", "quadrupole_coupling_size_MHz": 9.99, "highest_NQR_line_MHz": 4.99}, "As1": {"Vzz_1e21_V_per_m2": -26.8, "asymmetry": 0.0, "Vzz_axis": "along c", "isotope": "75As", "quadrupole_coupling_size_MHz": 202, "highest_NQR_line_MHz": 101}, "As2": {"Vzz_1e21_V_per_m2": 1.02, "asymmetry": 0.0, "Vzz_axis": "along c", "isotope": "75As", "quadrupole_coupling_size_MHz": 7.7, "highest_NQR_line_MHz": 3.85}}}, "structure": {"origin_choice": 2, "cell": {"a": 3.933, "c": 9.444}, "sites": [["Y", "2c", 0.25, 0.25, 0.2603], ["Ni", "2a", 0.75, 0.25, 0], ["As", "2b", 0.75, 0.25, 0.5], ["As", "2c", 0.25, 0.25, 0.8622]], "relaxed_in": "r²SCAN", "starting_structure": "a calculated one from the Alexandria database"}, "ground_state": {"method": "r²SCAN", "program": "our DFT code", "energy_above_hull_meV_per_atom": 97, "magnetic_order": "none"}, "notes_on_the_results": {"notes": ["At As2, a coarser mesh of k-points changes the gradient by 6%.", "By Löwdin's projections, As1's p orbital along the axis of Vzz holds 1.43 electrons, and the two across it 1.03 each on average; As2's p orbital along the axis of Vzz holds 1.30 electrons, and the two across it 1.32 each on average. These counts move charge from anions to cations, so they compare only between sites with like neighbours, and to about 0.03 electron. In our tests such counts followed large changes of a gradient, but not always those of about 10%.", "At Y and Ni, a coarser mesh of k-points may change the gradient by up to a quarter, or by 0.04 × 10²¹ V/m² where it is small."]}, "run_times": {"this_property": ["Our DFT code, r²SCAN single point with electric field gradients (8 atoms, 2,700 k-points): 21 s on 16 vCPUs (AMD EPYC).", "Our DFT code, r²SCAN single point with electric field gradients (8 atoms, 1,280 k-points): 32 s on 4 vCPUs (AMD EPYC).", "Our DFT code, r²SCAN single point (8 atoms, 588 k-points): 25 s on 4 vCPUs (AMD EPYC).", "Together these used 9.4 vCPU-minutes."]}}